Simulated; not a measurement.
{"fragment": "RuF2", "formula": "RuF2", "face": "RuAl(100)", "about": "Part of a network of reactions for the thermal atomic layer deposition of RuAl on itself. The slab was cut from the crystal at rev-vdW-DF2's lattice (a = 2.993 Å), and is 8.8 Å thick, with its lowest 57% of atoms held and Al outermost. In rev-vdW-DF2 it had the lowest surface energy of 8 endings of 5 low-index faces that aren't polar, each in its smallest cell, at chemical potentials midway between those of the film's equilibria with its two neighbouring solids. In rev-vdW-DF2's tests of this slab with Cl, CO and an adatom, a finer k-mesh than the energies' moved an energy of adsorption by up to 0.02 eV (0.9%), a wider cell (where the site was the same) by 0.02 eV (0.9%), and more held layers by 0.02 eV (1.2%), where the percentages are of those energies' mean size.", "method": "Plane-wave PAW DFT. rev-vdW-DF2 made the structures and vibrations, from starts that learned potentials proposed, and r²SCAN+rVV10, optB88-vdW and RPBE are single points on those structures. optB88-vdW is close kin to rev-vdW-DF2, so their agreement shows little, and RPBE has no dispersion, so it binds large fragments too weakly. A star marks what is adsorbed. Each fragment is alone in its cell on a clean face, where a film that grows is crowded and rough. Energies are electronic, with no zero-point energy unless they say so. The slab is Al48Ru36, with its lowest 48 atoms held, in a cell of 1.07 nm² by 25 Å, with a dipole correction. Its k-mesh is 2×2 shifted for structures and 3×3 for energies, which are extrapolated from a Gaussian smearing of 0.2 eV. Each energy had a search for lower electronic states. rev-vdW-DF2's also tested for a magnet, and the other methods have spin only where it found one. Free molecules and solids were relaxed in rev-vdW-DF2 too, in cells and meshes of their own, and each method has one cutoff for them and the slab. Atoms count as bonded within 1.22 times the sum of their covalent radii plus 0.1 Å, and hollows of different stacking aren't told apart. Wavenumbers are with the slab held still, so by the reduced mass the stretch of a bond to one of its atoms is too low, by up to about half where that atom is much the lighter.", "search": "The learned potential PET-MAD relaxed 112 starts, which were made by docking it at random sites. It then tried 64 changes to the lowest. Another learned potential relaxed 144 more starts. DFT relaxed 1 of the proposed structures.", "known_errors": ["Against 9 binding energies of H, O and small molecules on Ru, Rh and Ir, derived from measurements, the mean absolute error was 0.33 eV (29% of the mean size) in rev-vdW-DF2, 0.49 (43%) in r²SCAN+rVV10, 0.33 (29%) in optB88-vdW and 0.29 (25%) in RPBE. In rev-vdW-DF2, all of them were too strong. RPBE's error is mostly that of NH₃ and two alkanes, which it binds too weakly or not at all. In rev-vdW-DF2, 7 differences between them of over 0.2 eV (0.61 on average) were 25% off, and 100% had the right sign. So rev-vdW-DF2 missed our pass mark (0.2 eV and 25%, with differences under 50% off and 85% right in sign). Trends between faces are barely tested. No measured case had a halogen, a precursor or a large ligand, or was on Mo or a compound.", "In all 26 whole reactions that were checked against tabulated enthalpies (of metal halides, carbonyls and RuO₄), all four methods put the way from the gaseous precursor to the film too far uphill, by a mean 1.6 to 1.9 eV a molecule (47% to 57% of the mean size). Their spread doesn't show this error, and how it's shared among the steps is unknown.", "A random 75 early fragments were searched again, about three times as hard and from another seed. In rev-vdW-DF2 that found a state over 0.1 eV lower (3% of a mean formation energy) in 6 of them, by at most 0.8 eV. The larger ones among them had had about 50 to 65 starts on PET-MAD, where later ones have 112."], "first_starts_that_became_something_else_on_PET-MAD": {"RuF* + F*": 25, "Ru* + 2 F*": 8}, "formation_energy_eV": {"reaction": "Ru(solid) + 2 HF(g) → RuF2* + H2(g)", "rev-vdW-DF2": -1.36, "r²SCAN+rVV10": -1.49, "optB88-vdW": -1.73, "RPBE": -1.22, "range": "0.51 eV, 35% of their mean size (0.37 eV without RPBE)", "signs": "agree"}, "in_rev-vdW-DF2": {"bonded": "Ru to 4 Al and 1 Ru; F to 1 Al (×2)", "bonds_to_the_slab_Å": {"Ru1–Al(s)": [2.53, 2.53, 2.64, 2.64], "Ru1–Ru(s)": [3.02], "F2–Al(s)": [1.79], "F3–Al(s)": [1.79]}, "own_bonds_Å": {"Ru1–F2": 2.12, "Ru1–F3": 2.12}, "bader_charge_e": -2.42, "bader_charges_e": {"Ru1": -0.74, "F2": -0.84, "F3": -0.84}, "work_function_eV": {"clean": 3.36, "with_it": 3.9}, "d_band_centre_of_the_bonded_atoms_when_clean_eV": -1.24, "largest_move_of_a_slab_atom_Å": 0.18, "structure_Å": "Ru1 0.00 0.00 1.68; F2 -0.40 2.06 1.91; F3 0.40 -2.06 1.91; Ru(s) 0.00 0.00 -1.34; Al(s) -0.42 2.08 0.12; Al(s) 1.97 0.39 0.15; Al(s) -1.97 -0.39 0.15; Al(s) 0.42 -2.08 0.12"}, "run_times": ["a search for a fragment's poses with the learned potential PET-MAD (87 atoms): 315 s on 16 vCPUs (AMD EPYC).", "relaxations with a learned potential, and not DFT (87 atoms): 19 s on one shared H100.", "rev-vdW-DF2 relaxation of a slab, 2 runs (84 to 87 atoms): 28 to 121 s each on 16 vCPUs (AMD EPYC, Intel Xeon).", "rev-vdW-DF2 single point on a slab, with a search for lower electronic states, 3 runs (84 to 87 atoms): 19 to 1,609 s each on 16 vCPUs (AMD EPYC, Intel Xeon).", "r²SCAN+rVV10 single point on a slab, with a search for lower electronic states, 2 runs (84 to 87 atoms): 89 to 162 s each on 16 vCPUs (AMD EPYC, Intel Xeon).", "optB88-vdW single point on a slab, with a search for lower electronic states, 2 runs (84 to 87 atoms): 42 to 53 s each on 16 vCPUs (AMD EPYC).", "RPBE single point on a slab, with a search for lower electronic states, 2 runs (84 to 87 atoms): 21 to 106 s each on 16 vCPUs (AMD EPYC, Intel Xeon).", "rev-vdW-DF2 force constants of an adsorbate by finite differences in the DFT code (87 atoms): 195 s on 16 vCPUs (AMD EPYC)."]}